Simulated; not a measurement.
{"formula": "LiYNpS4", "space_group": "Imma", "property": "electric field gradients and quadrupole couplings", "method": {"name": "r²SCAN+rVV10", "program": "dft", "known_error": "In our tests on 74 crystals, none a known magnet or with a U, 83 quadrupole couplings lay typically 10% from the measured ones, but small ones can be far off, and in four salts with nearly degenerate d orbitals Fe's Mössbauer splittings were mostly 1.6 to 3 times too large."}, "notes": ["The gradients are for atoms at rest. Vzz is the tensor's principal value of largest size. A coupling is the size of eQVzz/h, for the isotope's tabulated quadrupole moment Q (Stone, IAEA, INDC(NDS)-0833, 2021). A site's number counts its element's sites in the structure's order.", "Spin–orbit coupling is left out, which can move the gradients at and beside Np. In our tests it moved some heavy elements' by next to nothing, and Bi's in Bi₂Se₃ by over half.", "The gradients are those of the magnetic state, whose order, uneven filling of the orbitals or slight distortion can give a site a gradient or an asymmetry that the structure's symmetry forbids. Where it makes a site's atoms differ, the largest is given. An NQR line leaves out the hyperfine field of that order, which would split it.", "The remaining notes are on the crystal's structure and ground state.", "A partly filled 5f shell has several states in r²SCAN, and a calculation can end in one that is up to 0.1 eV per atom above the lowest, with another gap and another ranking of the magnetic orders.", "The ground state's moments on neptunium are the spins alone, without the orbital moments that spin–orbit coupling brings. The real moments on neptunium, and their order, may be quite different, or they may vanish.", "r²SCAN puts the filled 5f levels of neptunium too high and the empty ones too low, so the real gap may be much wider than r²SCAN's.", "With spin–orbit coupling a gap in r²SCAN+rVV10 is usually too narrow, so it needn't be nearer the real one than the gap without.", "r²SCAN+rVV10 can choose the wrong magnetic order, or give one to a crystal that really has none."], "caution": "Some of these results are doubtful; see the notes after them.", "values": {"sites": {"Li": {"Vzz_1e21_V_per_m2": -0.026, "asymmetry": 0.6, "Vzz_axis": "along b", "isotope": "7Li", "quadrupole_coupling_size_MHz": 0.025, "highest_NQR_line_MHz": 0.013}, "Y": {"Vzz_1e21_V_per_m2": 1.62, "asymmetry": 0.6}, "Np": {"Vzz_1e21_V_per_m2": null}, "S1": {"Vzz_1e21_V_per_m2": -0.73, "asymmetry": 0.27, "isotope": "33S", "quadrupole_coupling_size_MHz": 1.22, "highest_NQR_line_MHz": 0.616}, "S2": {"Vzz_1e21_V_per_m2": -0.38, "asymmetry": 0.5, "isotope": "33S", "quadrupole_coupling_size_MHz": 0.638, "highest_NQR_line_MHz": 0.332}}}, "structure": {"cell": {"a": 7.825, "b": 8.01, "c": 11.103}, "sites": [["Li", "4e", 0, 0.25, 0.6337], ["Y", "4c", 0.25, 0.25, 0.25], ["Np", "4a", 0, 0, 0], ["S", "8h", 0, 0.013, 0.2411], ["S", "8i", 0.2342, 0.25, 0.0036]], "relaxed_in": "r²SCAN+rVV10", "starting_structure": "a calculated one from the Alexandria database"}, "ground_state": {"method": "r²SCAN+rVV10", "program": "dft", "energy_above_hull_meV_per_atom": 47, "magnetic_order": "antiferromagnetic"}, "notes_on_the_results": {"notes": ["In 10²¹ V/m², Vzz comes out as −10.4 (asymmetry 0.81) at Np. That isn't given as a value, since the f shell may be partly filled, and this calculation can't be relied on for which of its orbitals are filled.", "Where the asymmetry is near 1, Vzz's sign and axis say little."]}, "run_times": {"this_property": ["r²SCAN+rVV10 single point with electric field gradients (28 atoms, 64 k-points, spin-polarised): 3.0 min on 16 vCPUs (Intel Xeon)."]}}